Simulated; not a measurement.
{"formula": "LaPdGe2Si", "space_group": "I4mm", "property": "relaxed structure and formation energy", "method": {"name": "r²SCAN", "program": "dft", "known_error": "On alloys and other crystals with few anions or none in our tests, it missed measured formation enthalpies by 0.05 eV per atom and volumes by 1.5% on average. Its competing phases and elements may have used any of our builds. Put on one zero, their energies agreed within 0.13 meV per atom in nine of ten, but about one magnetic run in fifty ended in another state."}, "notes": ["A learned potential took the relaxation's first steps, and DFT finished it. No distortion of lower symmetry was looked for, except any that an order of spins or orbitals brings, so the crystal may be unstable against one.", "The hull is built from a list of measured and predicted phases of these elements, in the same method. Most of those were relaxed by a learned potential and then loosely by DFT, which in a few left the potential's cell as it was.", "In our tests the cohesive energies of 22 transition metals missed by 0.4 eV per atom on average, and a compound carries its elements' errors in proportion.", "The states at the Fermi level are averaged over about 0.1 eV.", "Our list of phases has no other structure of this formula, so none was compared."], "values": {"formation_energy_eV_per_atom": -0.713, "energy_above_hull_meV_per_atom": 23, "cohesive_energy_eV_per_atom": 4.8, "band_gap_eV": 0.0, "states_at_fermi_level_per_eV_per_atom": 0.24, "unenhanced_sommerfeld_coefficient_mJ_per_K2_per_mol_of_atoms": 0.56, "density_g_per_cm3": 7.1, "volume_Å3_per_atom": 19.57, "magnetic_order": "none", "dimensions_of_bonding": 3, "is_polar": true, "nearest_neighbours_Å": {"Pd–Si": 2.38, "Pd–Ge": 2.52, "La–Ge": 3.25}, "neighbours": {"La": "8 Ge (4 at 3.25 and 4 at 3.37 Å), 4 Si at 3.33 Å and 5 Pd (4 at 3.46 and 1 at 3.49 Å) [1 more Si at 3.86 Å]", "Pd": "1 Si at 2.38 Å, 4 Ge at 2.52 Å and 5 La (4 at 3.46 and 1 at 3.49 Å)", "Ge": "2 Pd at 2.52 Å, 2 Si at 2.61 Å, 4 Ge at 3.17 Å and 4 La (2 at 3.25 and 2 at 3.37 Å)", "Si": "1 Pd at 2.38 Å, 4 Ge at 2.61 Å and 4 La at 3.33 Å [1 more La at 3.86 Å]"}, "lowest_mixture_of_other_formulas": [{"formula": "LaPdGeSi", "space_group": "P2_1/m", "share_of_atoms": 0.8, "formation_energy_eV_per_atom": -0.919, "structure_is_by_analogy": true}, {"formula": "Ge", "share_of_atoms": 0.2}], "energy_above_that_mixture_meV_per_atom": 23}, "structure": {"cell": {"a": 4.484, "c": 9.736}, "sites": [["La", "2a", 0, 0, 0], ["Pd", "2a", 0, 0, 0.3589], ["Ge", "4b", 0, 0.5, 0.2411], ["Si", "2a", 0, 0, 0.6039]], "relaxed_in": "r²SCAN", "before_relaxation": {"source": "a calculated one from the Open Quantum Materials Database", "space_group": "I4mm", "cell": {"a": 4.491, "c": 9.868}, "sites": [["La", "2a", 0, 0, 0], ["Pd", "2a", 0, 0, 0.3562], ["Ge", "4b", 0, 0.5, 0.2377], ["Si", "2a", 0, 0, 0.5988]]}}, "notes_on_the_results": {"notes": ["The formation energy is relative to double hcp La, fcc Pd (ferromagnetic in r²SCAN, unlike the real metal; the moments lower that metal by about 10 meV per Pd atom), diamond Ge and diamond Si.", "No lower state came from starting with parallel spins."]}, "run_times": {"relaxation_and_ground_state": ["The learned potential PET-MAD, first guess at the structure, which DFT may not use (5 atoms): 11 s on 4 vCPUs (AMD EPYC).", "r²SCAN single point, 5 runs (5 atoms): from 7 s (400 k-points, light settings) to 16 s (972 k-points) on 4 vCPUs (AMD EPYC), summing to 57 s.", "r²SCAN relaxation (5 atoms, 400 k-points, 6 steps): 16 s on 4 vCPUs (AMD EPYC).", "r²SCAN relaxation (5 atoms, 972 k-points, 4 steps): 9 s on 16 vCPUs (AMD EPYC).", "r²SCAN single point with band energies (5 atoms, 432 k-points, bands at 199 k-points): 19 s on 4 vCPUs (AMD EPYC).", "Together these used 9.3 vCPU-minutes."]}}